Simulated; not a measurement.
{"formula": "Yb3Cu3(TeO3)4Cl6", "space_group": "P2/c", "property": "band gap", "method": {"name": "HSE06, without phonons or spin–orbit coupling", "program": "dft", "known_error": "In our tests on 44 magnetic insulators of 3d metals, HSE06 missed the measured gap, mostly an edge of absorption, by 0.7 eV on average, and was usually too wide."}, "notes": ["HSE06 with spin–orbit coupling isn't set up here for magnets.", "Spin–orbit coupling, which is left out, splits a partly filled f shell, and may change this gap markedly.", "Coordinates of k are in the reciprocal axes of the conventional cell.", "The remaining notes are on the crystal's structure and ground state.", "r²SCAN binds trivalent Yb too weakly, by about 0.6 eV for each Yb atom beyond its usual error, and divalent YbCl₂ by 0.4, in our tests against measurement. It also puts Yb's filled 4f levels too high, which narrows the gap of a compound of divalent Yb or closes it.", "r²SCAN+rVV10 can give a metal moments that are too large, or that the real one lacks, and can choose the wrong order."], "caution": "The crystal's structure or ground state is in some doubt; see the notes after the results.", "values": {"band_gap_eV": 1.85, "gap_type": "direct", "valence_top_at": "zone-boundary point k = (0.5, 0.5, 0)", "conduction_bottom_at": "zone-boundary point k = (0.5, 0.5, 0)", "least_direct_gap_eV": 1.85, "band_gap_with_spin_orbit_eV": null}, "structure": {"cell": {"a": 13.223, "b": 5.455, "c": 16.184, "beta": 127.71}, "sites": [["Yb", "2e", 0, 0.1881, 0.25], ["Yb", "4g", 0.0088, 0.2904, 0.5895], ["Cu", "2f", 0.5, 0.5235, 0.25], ["Cu", "4g", 0.25, 0.1416, 0.5136], ["Te", "4g", 0.2229, 0.1619, 0.1763], ["Te", "4g", 0.225, 0.3643, 0.8825], ["Cl", "4g", 0.37, 0.2017, 0.4583], ["Cl", "4g", 0.3868, 0.2054, 0.1137], ["Cl", "4g", 0.3709, 0.3176, 0.7764], ["O", "4g", 0.1082, 0.3999, 0.0786], ["O", "4g", 0.112, 0.509, 0.246], ["O", "4g", 0.1135, 0.0204, 0.2014], ["O", "4g", 0.1149, 0.115, 0.872], ["O", "4g", 0.1424, 0.4207, 0.4213], ["O", "4g", 0.1453, 0.0589, 0.5582]], "relaxed_in": "r²SCAN+rVV10", "starting_structure": "a calculated one from the Materials Project"}, "ground_state": {"method": "r²SCAN+rVV10", "program": "dft", "energy_above_hull_meV_per_atom": 0, "band_gap_eV": 0.0, "magnetic_order": "antiferromagnetic", "kind_of_order_is_decided_in_this_method": false}, "notes_on_the_results": {"notes": ["The conduction bands are as low at the zone-boundary point k = (0, 0.5, 0.5), to within 0.01 eV.", "The structure was relaxed as a metal's, since r²SCAN+rVV10 leaves it no gap.", "The remaining notes are on the crystal's structure and ground state.", "The crystal's relaxation moved far from the starting structure.", "The crystal's strongest bonds, judged by their lengths, formed layers before its relaxation, and now form a three-dimensional network.", "The magnetic order is undecided, since the lowest states are too close to rank with confidence.", "The ground state's Fermi level lies about 0.1 eV below a gap of about 0.7 eV, with 6 holes between them for every 56 atoms.", "With an open 4f shell on Yb, the crystal may really have a gap: in our tests r²SCAN left none in NaYbS₂, to which HSE06 gave 2.2 eV."]}, "run_times": {"this_property": ["HSE06 single point with band energies, with its SCF unconverged (56 atoms, 4 k-points, bands at 7 k-points, spin-polarised): 8.1 min on 32 vCPUs (Intel Xeon).", "HSE06 single point with band energies (56 atoms, 4 k-points, bands at 7 k-points, spin-polarised): 64 min on 32 vCPUs (Intel Xeon).", "Together these used 39 vCPU-hours."]}}